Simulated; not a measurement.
{"formula": "Cu2FeIrO4", "space_group": "P-3m1", "property": "altermagnetism and spin splitting", "method": {"name": "r²SCAN+U (U = 2.5 eV on Fe)", "program": "dft", "known_error": "Its classing of a given order agreed with a second analysis for all 137 antiferromagnets in our tests, so it is as sure as the calculated order and structure."}, "notes": ["These values belong to the calculated collinear order, which may well not be the real one, and another order would have others.", "The values leave out spin–orbit coupling.", "The remaining notes are on the crystal's structure and ground state.", "r²SCAN binds monovalent Cu in oxides too weakly against divalent Cu and the metal, by about 0.1 eV for each Cu atom in our test against measurement. So it makes Cu₂O unstable against CuO and Cu, though the real one is stable.", "In our tests on oxides, the gap in r²SCAN with a U missed measured ones by 0.5 eV on average, and was about as often too wide as too narrow.", "With spin–orbit coupling a gap in r²SCAN+U is usually too narrow, so it needn't be nearer the real one than the gap without.", "r²SCAN+U can choose the wrong magnetic order, or give one to a crystal that really has none."], "caution": "The crystal's structure or ground state is in some doubt; see the notes after the results.", "structure": {"cell": {"a": 3.12, "c": 11.278}, "sites": [["Cu", "2d", "1/3", "2/3", 0.2493], ["Fe", "1a", 0, 0, 0], ["Ir", "1b", 0, 0, 0.5], ["O", "2d", "1/3", "2/3", 0.0878], ["O", "2d", "1/3", "2/3", 0.4124]], "relaxed_in": "r²SCAN+U (U = 2.5 eV on Fe)", "starting_structure": "a calculated one from the Open Quantum Materials Database"}, "values": {"is_altermagnet": false, "largest_spin_moment_within_a_sphere_μB": 4.0}, "ground_state": {"method": "r²SCAN+U", "program": "dft", "energy_above_hull_meV_per_atom": 114, "magnetic_order": "antiferromagnetic"}, "notes_on_the_results": {"notes": ["In the calculated order, spins are opposed in 2/3 of the Fe–Fe pairs at 3.12 Å. The real crystal's pattern can be another.", "It isn't an altermagnet, since a translation takes one spin's atoms to the other's, which makes the two spins' bands the same at every k-point. None of the orders that were searched is one.", "The remaining notes are on the crystal's structure and ground state.", "In its magnetic order, a distortion shifts atoms by up to 0.01 Å, which is averaged out in the structure that is given.", "The ground state's band edges weren't searched for again with spin–orbit coupling, so its gap with that may be too wide."]}}